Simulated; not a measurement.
{"formula": "Ga8Ge", "space_group": "Fmmm", "property": "Bader charges", "method": {"name": "r²SCAN, with Bader's analysis of the density", "program": "our DFT code", "known_error": "In our tests on over 100 crystals, our DFT code's and VASP's mean charges of an element differed by 0.01 e in the median, and by about 0.3 e at most, in perchlorates, where our DFT code's match a calculation with all the electrons."}, "notes": ["Sites are numbered by element in the order of the structure's list, and are given only where an element's atoms differ by 0.05 e or more.", "A Bader charge is not an oxidation state: in a salt it's usually smaller, and in an alloy it also counts how the atoms share the space.", "Our own script averages the atoms' charges, and gives any maximum of the density on a bond between two like atoms of a non-metal or metalloid to those atoms.", "Electrons between the atoms, as in an electride, count as an atom's unless the density has a maximum there."], "values": {"mean_charges_e": {"Ga": 0.03, "Ge": -0.22}, "charges_of_unlike_sites_e": {"Ga1": 0.08, "Ga2": 0.06, "Ga3": -0.01}, "mean_basin_volumes_Å3": {"Ga": 17.9, "Ge": 20.1}}, "structure": {"cell": {"a": 2.788, "b": 15.005, "c": 15.614}, "sites": [["Ga", "8h", 0, 0.3342, 0], ["Ga", "8i", 0, 0, 0.1691], ["Ga", "16m", 0, 0.1666, 0.3289], ["Ge", "4a", 0, 0, 0]], "relaxed_in": "r²SCAN", "starting_structure": "a calculated one from the Alexandria database"}, "ground_state": {"method": "r²SCAN", "program": "our DFT code", "energy_above_hull_meV_per_atom": 136, "magnetic_order": "none"}, "notes_on_the_results": {"notes": ["The remaining notes are on the crystal's structure and ground state.", "The crystal's relaxation began in space group C2/m with 9 atoms in the primitive cell, and ended within 0.03 Å of the higher symmetry of space group Fmmm."]}, "run_times": {"this_property": ["Our DFT code, r²SCAN single point with Bader charges (9 atoms, 648 k-points): 14 s on 16 vCPUs (AMD EPYC)."]}}